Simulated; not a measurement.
{"formula": "KPbVO5", "space_group": "C2/c", "property": "Bader charges", "method": {"name": "r²SCAN, with Bader's analysis of the density", "program": "our DFT code", "known_error": "In our tests on over 100 crystals, our DFT code's and VASP's mean charges of an element differed by 0.01 e in the median, and by about 0.3 e at most, in perchlorates, where our DFT code's match a calculation with all the electrons."}, "notes": ["Sites are numbered by element in the order of the structure's list, and are given only where an element's atoms differ by 0.05 e or more.", "A Bader charge is not an oxidation state: in a salt it's usually smaller, and in an alloy it also counts how the atoms share the space.", "Our own script averages the atoms' charges, and gives any maximum of the density on a bond between two like atoms of a non-metal or metalloid to those atoms.", "The values leave out spin–orbit coupling.", "The remaining notes are on the crystal's structure and ground state.", "The gap in r²SCAN is typically 20 to 30% too narrow, by our tests."], "values": {"mean_charges_e": {"K": 0.87, "Pb": 2.22, "V": 2.27, "O": -1.07}, "charges_of_unlike_sites_e": {"O1": -1.03, "O2": -1.08, "O3": -1.09}, "mean_basin_volumes_Å3": {"K": 18.4, "Pb": 14.1, "V": 7.6, "O": 16.3}}, "structure": {"cell": {"a": 7.248, "b": 9.79, "c": 7.503, "beta": 114.09}, "sites": [["K", "4e", 0, 0.3416, 0.25], ["Pb", "4a", 0, 0, 0], ["V", "4e", 0, 0.6877, 0.25], ["O", "4e", 0, 0.0824, 0.25], ["O", "8f", 0.098, 0.2089, 0.625], ["O", "8f", 0.1825, 0.4173, 0.9088]], "relaxed_in": "r²SCAN", "starting_structure": "a calculated one from the Alexandria database"}, "ground_state": {"method": "r²SCAN", "program": "our DFT code", "energy_above_hull_meV_per_atom": 22, "magnetic_order": "none"}, "run_times": {"this_property": ["Our DFT code, r²SCAN single point with Bader charges (16 atoms, 180 k-points): 13 s on 16 vCPUs (Intel Xeon)."]}}